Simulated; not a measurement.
{"formula": "Sc5NiTe2", "space_group": "Pbam", "property": "orbital make-up of the electronic states", "method": {"name": "r²SCAN, with Löwdin's projections of the states", "program": "our DFT code", "known_error": "In our tests on 61 crystals, our DFT code and VASP agreed within 0.05 eV on a centre and 1 point on a share nine times in ten, but another choice of orbitals often changes a share by 10 to 60% of itself, and typically moves a centre by 0.1 eV, or by 0.3 for an early metal's d and 0.7 for a metal's p."}, "notes": ["Our DFT code projects the states on free atoms' orbitals, made orthogonal by Löwdin's method, and our own script averages over energy, so counts and shares are approximate.", "A shell's centre is the mean energy of the middle 80% of its filled states, over all its element's atoms, and its marks are the means around their 10% and 90% points. Its count includes its share of the bonds, so a formally empty shell has one too.", "Energies are from the Fermi level, and states are counted down to −12 eV, or −17 for Sc 3d, Te 5s and Te 5p. A shell may have gaps between its marks, so its centre is a mean and needn't be a level. Weight in a distant band can pull a mark far out, and the centre too.", "Densities of states are of both spins, and are converged to about 5%, except beside narrow peaks and in dips. Those at the Fermi level are averaged over about 0.1 eV, so beside a steep edge they take in its tail.", "The rest of the states lies in shells that aren't named, such as most elements' outer s, or in no orbital, as between the atoms. Most metals' empty p shells aren't projected on, so their neighbours' counts and shares take in part of that weight.", "The d shell of Sc is wide enough to take in part of the neighbours' states, so its weight in the filled states and at the Fermi level can be too high.", "These states are calculated without spin–orbit coupling, which would split Te 5p.", "The remaining notes are on the crystal's structure and ground state.", "r²SCAN can give a metal moments that are too large, or that the real one lacks, and can choose the wrong order."], "values": {"filled_shells": {"Sc 3d": {"electrons_per_atom": 2.0, "centre_eV": -1.77, "lower_mark_eV": -5.2, "upper_mark_eV": -0.2}, "Ni 3d": {"electrons_per_atom": 8.8, "centre_eV": -2.61, "lower_mark_eV": -2.8, "upper_mark_eV": -2.2}, "Te 5s": {"electrons_per_atom": 1.7, "centre_eV": -13.08, "lower_mark_eV": -13.5, "upper_mark_eV": -11.9}, "Te 5p": {"electrons_per_atom": 4.6, "centre_eV": -4.87, "lower_mark_eV": -6.1, "upper_mark_eV": -3.5}}, "states_at_the_fermi_level_per_eV_per_atom": 0.83, "mean_states_per_eV_per_atom_in_ranges_from_the_fermi_level": {"−1.5 to 0 eV": 0.69, "−0.3 to 0 eV": 0.8, "0 to 0.3 eV": 1.05, "0 to 1.5 eV": 0.98}, "shares_at_the_fermi_level_percent": {"Sc 3d": 78, "Ni 3d": 6, "Te 5p": 2, "the rest": 14}, "states_at_the_fermi_level_per_eV_per_atom_of_its_element": {"Sc 3d": 1.04, "Ni 3d": 0.41, "Te 5s": 0.007, "Te 5p": 0.067}}, "structure": {"cell": {"a": 7.353, "b": 11.534, "c": 4.144}, "sites": [["Sc", "2a", 0, 0, 0], ["Sc", "4g", 0.1382, 0.306, 0], ["Sc", "4h", 0.1799, 0.5657, 0.5], ["Ni", "2c", 0, 0.5, 0], ["Te", "4h", 0.0667, 0.826, 0.5]], "relaxed_in": "r²SCAN", "starting_structure": "a calculated one from the Alexandria database"}, "ground_state": {"method": "r²SCAN", "program": "our DFT code", "energy_above_hull_meV_per_atom": 80, "magnetic_order": "antiferromagnetic"}, "notes_on_the_results": {"notes": ["Within 1.5 eV of the Fermi level the density of states, per eV and atom and averaged over about 0.1 eV, is highest (1.24) at the upper end of that range. Within 1.5 eV of the Fermi level it is lowest (0.50) at −1.15 eV."]}, "run_times": {"this_property": ["Our DFT code, r²SCAN single point with density of states (32 atoms, 81 k-points, 480-point k-mesh for the density of states, spin-polarised): 11 min on 16 vCPUs (Intel Xeon)."]}}